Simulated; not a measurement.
{"fragment": "CH2CCCHCHC", "formula": "C6H4", "face": "IrAl(110)", "about": "Part of a network of reactions for the thermal atomic layer deposition of IrAl on itself. The slab was cut from the crystal at rev-vdW-DF2's lattice (a = 3.006 Å), and is 6.5 Å thick, with its lowest 50% of atoms held and Al and Ir outermost. In rev-vdW-DF2 it had the lowest surface energy, by only 1 to 3%, of 8 endings of 5 low-index faces that aren't polar, each in its smallest cell, at chemical potentials midway between those of the film's equilibria with its two neighbouring solids. In rev-vdW-DF2's tests of this slab with Cl, CO and an adatom, a finer k-mesh than the energies' moved an energy of adsorption by up to 0.04 eV (2.2%), a wider cell (where the site was the same) by 0.02 eV (1.0%), and more held layers by 0.08 eV (4.1%), where the percentages are of those energies' mean size.", "method": "Plane-wave PAW DFT. rev-vdW-DF2 made the structures and vibrations, from starts that learned potentials proposed, and r²SCAN+rVV10, optB88-vdW and RPBE are single points on those structures. optB88-vdW is close kin to rev-vdW-DF2, so their agreement shows little, and RPBE has no dispersion, so it binds large fragments too weakly. A star marks what is adsorbed. Each fragment is alone in its cell on a clean face, where a film that grows is crowded and rough. Energies are electronic, with no zero-point energy unless they say so. The slab is Al32Ir32, with its lowest 32 atoms held, in a cell of 1.02 nm² by 22.5 Å, with a dipole correction. Its k-mesh is 2×2 shifted for structures and 3×3 for energies, which are extrapolated from a Gaussian smearing of 0.2 eV. Each energy had a search for lower electronic states. rev-vdW-DF2's also tested for a magnet, and the other methods have spin only where it found one. Free molecules and solids were relaxed in rev-vdW-DF2 too, in cells and meshes of their own, and each method has one cutoff for them and the slab. Atoms count as bonded within 1.22 times the sum of their covalent radii plus 0.1 Å, and hollows of different stacking aren't told apart. Wavenumbers are with the slab held still, so by the reduced mass the stretch of a bond to one of its atoms is too low, by up to about half where that atom is much the lighter.", "search": "The learned potential PET-MAD relaxed 112 starts, which were made by docking it at random sites. It then tried 96 changes to the lowest. Another learned potential relaxed 144 more starts. DFT relaxed 5 of the proposed structures.", "known_errors": ["Against 9 binding energies of H, O and small molecules on Ru, Rh and Ir, derived from measurements, the mean absolute error was 0.33 eV (29% of the mean size) in rev-vdW-DF2, 0.49 (43%) in r²SCAN+rVV10, 0.33 (29%) in optB88-vdW and 0.29 (25%) in RPBE. In rev-vdW-DF2, all of them were too strong. RPBE's error is mostly that of NH₃ and two alkanes, which it binds too weakly or not at all. In rev-vdW-DF2, 7 differences between them of over 0.2 eV (0.61 on average) were 25% off, and 100% had the right sign. So rev-vdW-DF2 missed our pass mark (0.2 eV and 25%, with differences under 50% off and 85% right in sign). Trends between faces are barely tested. No measured case had a halogen, a precursor or a large ligand, or was on Mo or a compound.", "A random 75 early fragments were searched again, about three times as hard and from another seed. In rev-vdW-DF2 that found a state over 0.1 eV lower (3% of a mean formation energy) in 6 of them, by at most 0.8 eV. The larger ones among them had had about 50 to 65 starts on PET-MAD, where later ones have 112."], "first_starts_that_became_something_else_on_PET-MAD": {"cyclo[C(CH2)CCHCHC]*": 6, "cyclo[C(CCH2)CCHCH]*": 2, "CH2CCCHCC* + H*": 1, "cyclo[CCH(CCCH2)CH]*": 1, "others": 1}, "formation_energy_eV": {"reaction": "6 CH4(g) → CH2CCCHCHC* + 10 H2(g)", "rev-vdW-DF2": 7.15, "r²SCAN+rVV10": 7.95, "optB88-vdW": 7.21, "RPBE": 9.03, "range": "1.88 eV, 24% of their mean size (0.80 eV without RPBE)", "signs": "agree"}, "in_rev-vdW-DF2": {"bonded": "C to 1 Al and 2 Ir; C to 1 Ir (×2); C to 1 Al and 1 Ir", "bonds_to_the_slab_Å": {"C1–Al(s)": [2.0], "C1–Ir(s)": [2.03, 2.19], "C6–Ir(s)": [2.02], "C7–Al(s)": [2.05], "C7–Ir(s)": [2.3], "C8–Ir(s)": [2.26]}, "own_bonds_Å": {"C1–C2": 1.4, "C2–C4": 1.4, "C4–C6": 1.4, "C6–C7": 1.41, "C7–C8": 1.41}, "bader_charge_e": -1.56, "bader_charges_e": {"C1": -0.82, "C2": 0.0, "C4": -0.01, "C6": -0.19, "C7": -0.59, "C8": -0.1}, "work_function_eV": {"clean": 5.22, "with_it": 4.6}, "d_band_centre_of_the_bonded_atoms_when_clean_eV": -1.69, "largest_move_of_a_slab_atom_Å": 0.22, "wavenumbers_cm-1": "114 159 188 281 330 355 382 402 435 474 542 626 719 756 775 870 906 965 1038 1087 1162 1191 1357 1384 1438 1484 2988 3053 3062 3070", "poses_and_their_eV_above_it_on_the_structures_mesh": [["C to 1 Al and 2 Ir; C to 1 Ir (×2); C to 1 Al and 1 Ir", 0.0], ["C to 1 Al and 2 Ir; C to 1 Al and 1 Ir; C to 1 Ir", 0.02], ["C to 1 Al and 2 Ir; C to 2 Al and 1 Ir (×2); C to 1 Ir", 0.07], ["C to 1 Al and 2 Ir; C to 1 Al and 1 Ir; C to 2 Ir; C to 1 Ir", 0.54]], "structure_Å": "C1 0.00 0.00 1.19; C2 0.08 -0.35 2.55; H3 0.37 0.40 3.30; C4 -0.19 -1.68 2.88; H5 -0.19 -2.06 3.90; C6 -0.48 -2.49 1.77; C7 -0.78 -3.87 1.65; C8 -1.93 -4.54 2.10; H9 -1.90 -5.62 2.28; H10 -2.66 -4.00 2.72; Al(s) -1.47 0.78 0.08; Ir(s) 1.36 0.59 -0.18; Ir(s) -0.41 -1.72 -0.09; Al(s) 0.56 -4.33 0.17; Ir(s) -2.23 -4.17 -0.11"}, "run_times": ["a search for a fragment's poses with the learned potential PET-MAD (74 atoms): 341 s on 16 vCPUs (Intel Xeon).", "relaxations with a learned potential, and not DFT (74 atoms): 28 s on one shared H100.", "rev-vdW-DF2 relaxation of a slab, 6 runs (64 to 74 atoms): 18 to 226 s each on 16 vCPUs (AMD EPYC, Intel Xeon).", "rev-vdW-DF2 single point on a slab, with a search for lower electronic states, 4 runs (64 to 74 atoms): 18 to 471 s each on 16 vCPUs (AMD EPYC, Intel Xeon).", "r²SCAN+rVV10 single point on a slab, with a search for lower electronic states, 2 runs (64 to 74 atoms): 67 to 152 s each on 16 vCPUs (AMD EPYC, Intel Xeon).", "optB88-vdW single point on a slab, with a search for lower electronic states, 2 runs (64 to 74 atoms): 24 to 36 s each on 16 vCPUs (AMD EPYC).", "RPBE single point on a slab, with a search for lower electronic states, 2 runs (64 to 74 atoms): 18 to 26 s each on 16 vCPUs (AMD EPYC).", "rev-vdW-DF2 force constants of an adsorbate by finite differences in the DFT code, 2 runs (74 atoms): 296 to 543 s each on 16 vCPUs (AMD EPYC, Intel Xeon)."]}